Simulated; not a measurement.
{"formula": "NiRh3Ga", "space_group": "Cmcm", "property": "orbital make-up of the electronic states", "method": {"name": "r²SCAN, with Löwdin's projections of the states", "program": "our DFT code", "known_error": "In our tests on 61 crystals, our DFT code and VASP agreed within 0.05 eV on a centre and 1 point on a share nine times in ten, but another choice of orbitals often changes a share by 10 to 60% of itself, and typically moves a centre by 0.1 eV, or by 0.3 for an early metal's d and 0.7 for a metal's p."}, "notes": ["Our DFT code projects the states on free atoms' orbitals, made orthogonal by Löwdin's method, and our own script averages over energy, so counts and shares are approximate.", "A shell's centre is the mean energy of the middle 80% of its filled states, over all its element's atoms, and its marks are the means around their 10% and 90% points. Its count includes its share of the bonds, so a formally empty shell has one too.", "Energies are from the Fermi level, and states are counted down to −12 eV, or −17 for Ga 4s and Ga 4p. A shell may have gaps between its marks, so its centre is a mean and needn't be a level. Weight in a distant band can pull a mark far out, and the centre too.", "Densities of states are of both spins, and are converged to about 5%, except beside narrow peaks and in dips. Those at the Fermi level are averaged over about 0.1 eV, so beside a steep edge they take in its tail.", "The rest of the states lies in shells that aren't named, such as most elements' outer s, or in no orbital, as between the atoms. Most metals' empty p shells aren't projected on, so their neighbours' counts and shares take in part of that weight.", "The remaining notes are on the crystal's structure and ground state.", "r²SCAN can give a metal moments that are too large, or that the real one lacks, and can choose the wrong order."], "caution": "The crystal's structure or ground state is in some doubt; see the notes after the results.", "values": {"filled_shells": {"Ni 3d": {"electrons_per_atom": 8.7, "centre_eV": -2.1, "lower_mark_eV": -4.1, "upper_mark_eV": -0.7}, "Rh 4d": {"electrons_per_atom": 8.3, "centre_eV": -2.73, "lower_mark_eV": -5.0, "upper_mark_eV": -0.6}, "Ga 4s": {"electrons_per_atom": 1.2, "centre_eV": -7.43, "lower_mark_eV": -9.0, "upper_mark_eV": -2.3}, "Ga 4p": {"electrons_per_atom": 2.2, "centre_eV": -4.06, "lower_mark_eV": -6.2, "upper_mark_eV": -1.2}}, "states_at_the_fermi_level_per_eV_per_atom": 0.97, "mean_states_per_eV_per_atom_in_ranges_from_the_fermi_level": {"−1.5 to 0 eV": 1.45, "−0.3 to 0 eV": 1.01, "0 to 0.3 eV": 0.97, "0 to 1.5 eV": 0.62}, "shares_at_the_fermi_level_percent": {"Rh 4d": 75, "Ni 3d": 17, "Ga 4p": 3, "Ga 4s": 1, "the rest": 4}, "states_at_the_fermi_level_per_eV_per_atom_of_its_element": {"Ni 3d": 0.83, "Rh 4d": 1.22, "Ga 4s": 0.039, "Ga 4p": 0.14}}, "structure": {"cell": {"a": 3.89, "b": 17.378, "c": 3.884}, "sites": [["Ni", "4c", 0, 0.152, 0.25], ["Rh", "4c", 0, 0.5548, 0.25], ["Rh", "4c", 0, 0.7504, 0.25], ["Rh", "4c", 0, 0.9472, 0.25], ["Ga", "4c", 0, 0.3479, 0.25]], "relaxed_in": "r²SCAN", "starting_structure": "a calculated one from the Alexandria database"}, "ground_state": {"method": "r²SCAN", "program": "our DFT code", "energy_above_hull_meV_per_atom": 68, "magnetic_order": "ferromagnetic", "kind_of_order_is_decided_in_this_method": false}, "notes_on_the_results": {"notes": ["Within 1.5 eV of the Fermi level the density of states, per eV and atom and averaged over about 0.1 eV, is highest (1.69) at −0.75 eV. Within 1.5 eV of the Fermi level it is lowest (0.29) at the upper end of that range.", "The remaining notes are on the crystal's structure and ground state.", "The magnetic order is undecided, since the lowest states are too close to rank with confidence."]}, "run_times": {"this_property": ["Our DFT code, r²SCAN single point with density of states (10 atoms, 9×9×9 k-mesh, 17×17×17 k-mesh for the density of states, spin-polarised): 2.0 min on 16 vCPUs (AMD EPYC)."]}}